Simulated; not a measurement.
{"formula": "Ru2GaAl", "space_group": "P4/mmm", "property": "Mössbauer parameters", "of": {"nucleus": "99Ru"}, "method": {"name": "r²SCAN", "program": "dft", "known_error": "In our tests its isomer shifts missed 11 measured ones by 0.06 mm/s on average, of a range of 1.9."}, "notes": ["The parameters are for atoms at rest. Velocities are for the γ ray of 89.4 keV. The coupling is eQVzz, for the excited level's tabulated quadrupole moment Q of +231 mb (Stone, IAEA, INDC(NDS)-0833, 2021).", "The isomer shift is against Ru metal, from the density at the nucleus by a straight line that is fitted to the measured shifts of 11 sites. Four of those are complex ions, which we calculated in salts of our own choice. We haven't compared this nucleus's calculated couplings with measured ones."], "structure": {"cell": {"a": 2.992, "c": 5.974}, "sites": [["Ru", "2g", 0, 0, 0.2493], ["Ga", "1c", 0.5, 0.5, 0], ["Al", "1d", 0.5, 0.5, 0.5]], "relaxed_in": "r²SCAN", "starting_structure": "a calculated one from the Alexandria database"}, "values": {"sites": {"Ru": {"isomer_shift_mm_per_s": -0.48, "quadrupole_coupling_mm_per_s": -0.01, "Vzz_1e21_V_per_m2": -0.09, "asymmetry": 0, "Vzz_axis": "along c"}}}, "ground_state": {"method": "r²SCAN", "program": "dft", "energy_above_hull_meV_per_atom": 1, "magnetic_order": "none"}, "notes_on_the_results": {"notes": ["By Löwdin's projections, Ru's d orbitals hold 7.56 electrons, and dxy + dx²−y² − (dxz + dyz)/2 − dz² is 0.00, with z along the axis of Vzz. These counts move charge from anions to cations, so they compare only between sites with like neighbours, and to about 0.03 electron. A positive imbalance makes Vzz more positive, but uneven p orbitals, which aren't counted, often outweigh it."]}, "run_times": {"this_property": ["r²SCAN single point with electric field gradients (4 atoms, 18,772 k-points): 24 s on 16 vCPUs (Intel Xeon).", "r²SCAN single point with electric field gradients (4 atoms, 7,200 k-points): 11 s on 4 vCPUs (AMD EPYC).", "r²SCAN single point (4 atoms, 3,872 k-points): 22 s on 4 vCPUs (Intel Xeon).", "Together these used 8.6 vCPU-minutes."]}}